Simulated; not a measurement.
{"formula": "Li2La3AmSb2O12", "space_group": "P1", "property": "electric field gradients and quadrupole couplings", "method": {"name": "r²SCAN", "program": "dft", "known_error": "In our tests on 74 crystals, none a known magnet or with a U, 83 quadrupole couplings lay typically 10% from the measured ones, but small ones can be far off, and in four salts with nearly degenerate d orbitals Fe's Mössbauer splittings were mostly 1.6 to 3 times too large."}, "notes": ["The gradients are for atoms at rest. Vzz is the tensor's principal value of largest size. A coupling is the size of eQVzz/h, for the isotope's tabulated quadrupole moment Q (Stone, IAEA, INDC(NDS)-0833, 2021). A site's number counts its element's sites in the structure's order.", "Spin–orbit coupling is left out, which can move the gradients at and beside Am and Sb. In our tests it moved some heavy elements' by next to nothing, and Bi's in Bi₂Se₃ by over half.", "The gradients are those of the magnetic state, whose order, uneven filling of the orbitals or slight distortion can give a site a gradient or an asymmetry that the structure's symmetry forbids. Where it makes a site's atoms differ, the largest is given. An NQR line leaves out the hyperfine field of that order, which would split it.", "The remaining notes are on the crystal's structure and ground state.", "Nearly all the compounds of Am from which the hull is built are copies of like elements' compounds, so a missing competing phase is likelier than usual.", "A partly filled 5f shell has several states in r²SCAN, and a calculation can end in one that is up to 0.1 eV per atom above the lowest, with another gap and another ranking of the magnetic orders. In our tests against measurement, r²SCAN bound trivalent americium too weakly, by about 0.8 eV for each Am atom, and tetravalent by 0.4. So it can make americium divalent where it really isn't.", "The ground state's moments on americium are the spins alone, without the orbital moments that spin–orbit coupling brings. In trivalent americium, the usual kind, the orbital moment cancels the spin, so americium may really have no moment.", "r²SCAN puts the filled 5f levels of americium too high and the empty ones too low, so the real gap may be much wider than r²SCAN's, as it was by 1.5 to 2 eV in our tests of three dioxides.", "The ground state's two gaps alone don't show whether spin–orbit coupling has inverted the bands.", "With spin–orbit coupling a gap in r²SCAN is usually too narrow, unless the bands are inverted, so it needn't be nearer the real one than the gap without.", "r²SCAN can choose the wrong magnetic order, or give one to a crystal that really has none."], "caution": "The crystal's structure or ground state is in some doubt; see the notes after the results.", "structure": {"cell": {"a": 5.598, "b": 5.74, "c": 7.943, "alpha": 89.97, "beta": 90.34, "gamma": 90.42}, "sites": [["Li", "1a", 0, 0, 0], ["Li", "1a", 0.496, 0.5021, 0.5064], ["La", "1a", 0.009, 0.5498, 0.2518], ["La", "1a", 0.4884, 0.0486, 0.2535], ["La", "1a", 0.9881, 0.454, 0.7542], ["Am", "1a", 0.5067, 0.9504, 0.7517], ["Sb", "1a", -0.0006, 0.001, 0.5053], ["Sb", "1a", 0.498, 0.5005, 1.0012], ["O", "1a", 0.098, 0.0294, 0.745], ["O", "1a", 0.1866, 0.2883, 0.4551], ["O", "1a", 0.2094, 0.3098, 0.0469], ["O", "1a", 0.2865, 0.8099, 0.4621], ["O", "1a", 0.3095, 0.7868, 0.0478], ["O", "1a", 0.4125, 0.5324, 0.7604], ["O", "1a", 0.5857, 0.4738, 0.2433], ["O", "1a", 0.6827, 0.2119, 0.952], ["O", "1a", 0.7102, 0.1877, 0.5526], ["O", "1a", 0.7855, 0.6941, 0.9593], ["O", "1a", 0.8073, 0.7167, 0.5532], ["O", "1a", 0.912, 0.9753, 0.2633]], "relaxed_in": "r²SCAN", "starting_structure": "a guess, made by putting other elements into another crystal's structure, with its cell estimated from like compounds, by learned potentials and a fit to DFT's volumes"}, "values": {"sites": {"Li1": {"Vzz_1e21_V_per_m2": 0.041, "asymmetry": 0.76, "isotope": "7Li", "quadrupole_coupling_size_MHz": 0.039, "highest_NQR_line_MHz": 0.021}, "Li2": {"Vzz_1e21_V_per_m2": -0.041, "asymmetry": 0.43, "isotope": "7Li", "quadrupole_coupling_size_MHz": 0.04, "highest_NQR_line_MHz": 0.02}, "La1": {"Vzz_1e21_V_per_m2": -12.8, "asymmetry": 0.55, "isotope": "139La", "quadrupole_coupling_size_MHz": 63.8, "highest_NQR_line_MHz": 13.2}, "La2": {"Vzz_1e21_V_per_m2": -11.5, "asymmetry": 0.61, "isotope": "139La", "quadrupole_coupling_size_MHz": 57.1, "highest_NQR_line_MHz": 11.8}, "La3": {"Vzz_1e21_V_per_m2": -12.6, "asymmetry": 0.53, "isotope": "139La", "quadrupole_coupling_size_MHz": 62.7, "highest_NQR_line_MHz": 13.0}, "Am": {"Vzz_1e21_V_per_m2": null}, "Sb1": {"Vzz_1e21_V_per_m2": 1.11, "asymmetry": 0.29, "Vzz_axis": "at 41° to its shortest bond (to O)", "isotope": "121Sb", "quadrupole_coupling_size_MHz": 14.5, "highest_NQR_line_MHz": 4.29}, "Sb2": {"Vzz_1e21_V_per_m2": -2.19, "asymmetry": 0.7, "Vzz_axis": "at 26° to its shortest bond (to O)", "isotope": "121Sb", "quadrupole_coupling_size_MHz": 28.7, "highest_NQR_line_MHz": 7.98}, "O1": {"Vzz_1e21_V_per_m2": 6.12, "asymmetry": 0.21, "isotope": "17O", "quadrupole_coupling_size_MHz": 3.79, "highest_NQR_line_MHz": 1.13}, "O2": {"Vzz_1e21_V_per_m2": 6.59, "asymmetry": 0.49, "isotope": "17O", "quadrupole_coupling_size_MHz": 4.08, "highest_NQR_line_MHz": 1.17}, "O3": {"Vzz_1e21_V_per_m2": 6.41, "asymmetry": 0.44, "isotope": "17O", "quadrupole_coupling_size_MHz": 3.97, "highest_NQR_line_MHz": 1.15}, "O4": {"Vzz_1e21_V_per_m2": 5.98, "asymmetry": 0.55, "isotope": "17O", "quadrupole_coupling_size_MHz": 3.7, "highest_NQR_line_MHz": 1.05}, "O5": {"Vzz_1e21_V_per_m2": 6.13, "asymmetry": 0.57, "isotope": "17O", "quadrupole_coupling_size_MHz": 3.79, "highest_NQR_line_MHz": 1.08}, "O6": {"Vzz_1e21_V_per_m2": 6.23, "asymmetry": 0.29, "isotope": "17O", "quadrupole_coupling_size_MHz": 3.86, "highest_NQR_line_MHz": 1.14}, "O7": {"Vzz_1e21_V_per_m2": 6.45, "asymmetry": 0.12, "isotope": "17O", "quadrupole_coupling_size_MHz": 4.0, "highest_NQR_line_MHz": 1.19}, "O8": {"Vzz_1e21_V_per_m2": 6.49, "asymmetry": 0.37, "isotope": "17O", "quadrupole_coupling_size_MHz": 4.02, "highest_NQR_line_MHz": 1.17}, "O9": {"Vzz_1e21_V_per_m2": 6.02, "asymmetry": 0.29, "isotope": "17O", "quadrupole_coupling_size_MHz": 3.73, "highest_NQR_line_MHz": 1.1}, "O10": {"Vzz_1e21_V_per_m2": 6.29, "asymmetry": 0.47, "isotope": "17O", "quadrupole_coupling_size_MHz": 3.9, "highest_NQR_line_MHz": 1.12}, "O11": {"Vzz_1e21_V_per_m2": 6.49, "asymmetry": 0.52, "isotope": "17O", "quadrupole_coupling_size_MHz": 4.02, "highest_NQR_line_MHz": 1.15}, "O12": {"Vzz_1e21_V_per_m2": 6.37, "asymmetry": 0.2, "isotope": "17O", "quadrupole_coupling_size_MHz": 3.94, "highest_NQR_line_MHz": 1.17}}}, "ground_state": {"method": "r²SCAN", "program": "dft", "energy_above_hull_meV_per_atom": 14, "magnetic_order": "ferromagnetic", "kind_of_order_is_decided_in_this_method": false}, "notes_on_the_results": {"notes": ["In 10²¹ V/m², Vzz comes out as −32.8 (asymmetry 0.27) at Am. That isn't given as a value, since the f shell may be partly filled, and this calculation can't be relied on for which of its orbitals are filled.", "By Löwdin's projections, Sb1's p orbital along the axis of Vzz holds 0.60 electrons, and the two across it 0.61 each on average; Sb2's p orbital along the axis of Vzz holds 0.61 electrons, and the two across it 0.61 each on average. These counts move charge from anions to cations, so they compare only between sites with like neighbours, and to about 0.03 electron. In our tests an imbalance of under 0.2 electron followed the gradient poorly.", "The remaining notes are on the crystal's structure and ground state.", "The magnetic order is undecided, since the lowest states are too close to rank with confidence."]}, "run_times": {"this_property": ["r²SCAN single point with electric field gradients (20 atoms, 160 k-points, spin-polarised): 2.4 min on 16 vCPUs (Intel Xeon).", "r²SCAN single point (20 atoms, 160 k-points, spin-polarised): 65 s on 16 vCPUs (AMD EPYC).", "Together these used 56 vCPU-minutes."]}}